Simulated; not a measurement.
{"formula": "K2(H2O2)(C2O4)", "space_group": "C2/c", "property": "refractive index and optical absorption", "method": {"name": "r²SCAN by independent particles, moved to HSE06's gap, without excitons, local fields, phonons or spin–orbit coupling", "program": "dft", "known_error": "In our tests on 54 crystals with direct gaps over 1.2 eV, it missed the refractive index measured below the gap by 3% on average, while Abbe numbers were about a quarter too high, and absorption near the edge was often only half the measured."}, "notes": ["The remaining notes are on the crystal's structure and ground state.", "A real form can lie above another if it is made at high pressure or temperature. DFT can also misrank two forms, as r²SCAN puts rutile above anatase, and hcp Co above bcc.", "The gap in r²SCAN is typically 20 to 30% too narrow, by our tests."], "values": {"refractive_index_at_long_wavelengths": 1.54, "electronic_permittivity": 2.38, "refractive_index_at_589_nm": 1.56, "refractive_index_at_589_nm_by_polarisation": {"at 35° from c": 1.52, "along b": 1.56, "at 18° from a": 1.59}, "birefringence_at_long_wavelengths": 0.059, "birefringence_at_589_nm": 0.063, "abbe_number": 59, "onset_of_direct_absorption_at_1_per_μm_eV": 5.48, "onset_above_band_gap_eV": 0.1, "onset_of_direct_absorption_at_10_per_μm_eV": 6.56, "direct_absorption_at_589_nm_per_μm": 0, "efficiency_of_an_ideal_solar_cell_0.5_μm_thick_by_direct_absorption_percent": 0.0}, "structure": {"cell": {"a": 8.812, "b": 6.547, "c": 10.816, "beta": 107.67}, "sites": [["K", "8f", 0.1392, 0.1559, 0.136], ["H", "8f", 0.0156, 0.4054, 0.6452], ["C", "8f", 0.2251, 0.3177, 0.5505], ["O", "8f", 0.0471, 0.4946, 0.318], ["O", "8f", 0.1097, 0.2509, 0.5855], ["O", "8f", 0.1987, 0.0221, 0.4101]], "relaxed_in": "r²SCAN", "starting_structure": "a calculated one from the Materials Project"}, "ground_state": {"method": "r²SCAN", "program": "dft", "energy_above_hull_meV_per_atom": 317, "magnetic_order": "none"}, "notes_on_the_results": {"notes": ["Every transition is moved up by 1.39 eV, which makes the least direct gap 5.41 eV, as in HSE06. The band gap in HSE06 is 5.38 eV, and without phonons nothing is absorbed between the two.", "The transition across r²SCAN's least direct gap, at Γ, is forbidden or nearly so: its Kane energy 2|p|²/m is under 0.01 eV. The first transition at that point whose mean Kane energy is 1 eV or more lies 1.76 eV higher.", "Some polarisation reaches 1 per μm at 5.45 eV, and at 5.58 eV all of them do, a spread of 0.13 eV. The first polarisation lies nearly perpendicular to the ab plane and the last at 9° from a, 76° apart.", "Up to 12 eV, the mean ε₂, smoothed by 0.1 eV, has 5 peaks, of which the lowest in energy and the most prominent are 0.29 at 5.7 eV, 1.9 at 7.2 eV, 2.8 at 9.7 eV and 2.5 at 10.4 eV.", "The onsets share the error of HSE06's gap. In our tests on crystals other than halides to which it gave 4 to 6 eV, HSE06 missed 14 measured band gaps by 0.4 eV on average, nearly always too narrow, and 28 edges of absorption by as much, either way.", "The remaining notes are on the crystal's structure and ground state.", "The crystal lies 317 meV per atom above another structure of this formula, a measured one (COD 9010243) in space group P2_1/c."]}, "run_times": {"this_property": ["HSE06 single point with band energies (24 atoms, 30 k-points, bands at 5 k-points): 23 s on 16 vCPUs (Intel Xeon).", "r²SCAN single point with independent-particle optics (24 atoms, 75 k-points, 131 bands, k·p interpolation between the k-points): 69 s on 4 vCPUs (Intel Xeon).", "r²SCAN single point with independent-particle optics (24 atoms, 75 k-points, 1 k-point for the optics, 40 empty bands): 8 s on 16 vCPUs (Intel Xeon).", "Together these used 13 vCPU-minutes."]}}